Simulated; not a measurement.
{"formula": "(Br5)(AsF6)", "space_group": "C2/c", "property": "relaxed structure and formation energy", "method": {"name": "r²SCAN+rVV10", "program": "dft", "known_error": "On crystals of molecules or chains in our tests, it missed measured formation enthalpies by 0.07 eV per atom and volumes by 3% on average; but in 131 F-rich crystals, r²SCAN+rVV10, mostly without a U, made every volume smaller than the measured one, by 6% on average. Its competing phases and elements may have used any of our builds. Put on one zero, their energies agreed within 0.13 meV per atom in nine of ten, but about one magnetic run in fifty ended in another state."}, "notes": ["The hull is built from a list of measured and predicted phases of these elements, in the same method. Most of those were relaxed by a learned potential and then loosely by DFT, which in a few left the potential's cell as it was.", "The cohesive energy is relative to free atoms, and not to free molecules.", "A label such as Br1 counts that element's sites, in the structure's order.", "The formation energy is relative to grey As, solid Br₂ and F₂ molecules."], "caution": "Some of these results are doubtful; see the notes after them.", "values": {"formation_energy_eV_per_atom": -1.275, "energy_above_hull_meV_per_atom": 30, "cohesive_energy_eV_per_atom": 2.59, "band_gap_eV": 1.74, "gap_is_direct": false, "least_direct_gap_eV": 1.78, "density_g_per_cm3": 3.31, "volume_Å3_per_atom": 24.63, "magnetic_order": "none", "dimensions_of_bonding": 0, "is_polar": false, "nearest_neighbours_Å": {"As–F": 1.73, "Br–Br": 2.29}, "neighbours": {"As": "6 F (2 at 1.73, 2 at 1.74 and 2 at 1.75 Å) [AsF₆ octahedron]", "Br1": "2 Br at 2.54 Å (180° apart)", "Br2": "2 Br at 2.29 and 2.54 Å (102° apart)", "Br3": "1 Br at 2.29 Å", "F1, F2 and F3": "1 As at 1.73 to 1.75 Å"}, "lowest_mixture_of_other_formulas": [{"formula": "(Br2)2(AsF6)", "space_group": "P2_1/c", "share_of_atoms": 0.917, "formation_energy_eV_per_atom": -1.417, "structure_is_by_analogy": true}, {"formula": "Br2", "share_of_atoms": 0.083}], "energy_above_that_mixture_meV_per_atom": 24}, "structure": {"cell": {"a": 12.84, "b": 8.815, "c": 10.636, "beta": 100.87}, "sites": [["As", "4e", 0, 0.3588, 0.25], ["Br", "4a", 0, 0, 0], ["Br", "8f", 0.0756, 0.2418, 0.924], ["Br", "8f", 0.1981, 0.1511, 0.8122], ["F", "8f", 0.0376, 0.3625, 0.4174], ["F", "8f", 0.0939, 0.2206, 0.2416], ["F", "8f", 0.0947, 0.502, 0.7403]], "relaxed_in": "r²SCAN+rVV10", "before_relaxation": {"source": "a calculated one from the Open Quantum Materials Database", "space_group": "C2/c", "cell": {"a": 10.141, "b": 8.613, "c": 12.188, "beta": 112.22}, "sites": [["As", "4e", 0, 0.3682, 0.25], ["Br", "4a", 0, 0, 0], ["Br", "8f", 0.0711, 0.2393, 0.9197], ["Br", "8f", 0.1933, 0.1009, 0.8279], ["F", "8f", 0.0381, 0.3764, 0.4049], ["F", "8f", 0.1308, 0.2258, 0.2737], ["F", "8f", 0.1324, 0.4839, 0.7701]]}}, "notes_on_the_results": {"notes": ["DFT reaches this structure both by itself and after a learned potential has taken the relaxation's first steps. No distortion of lower symmetry was looked for, except any that an order of spins or orbitals brings, so the crystal may be unstable against one.", "The crystal's relaxation moved far from the starting structure.", "The strongest bonds, judged by their lengths, form separate AsF₆ and Br₅ groups, and the shortest contact between those is Br–F at 2.65 Å.", "The crystal lies 30 meV per atom above another structure of this formula, one built by analogy with a form of AsI₅F₆, in space group C2/c too but with its atoms arranged differently. That structure has a formation energy of −1.305 eV per atom and 20.8 Å³ per atom, and is listed with 24 atoms in its primitive cell. It is made of separate AsF₆ and Br₅ groups with the same bonds as the crystal's. On its own mesh of k-points, that structure's gap is 2.0 eV in r²SCAN+rVV10.", "No moments survive from a start with parallel spins.", "The band gap is indirect, from the zone-boundary point k = (1, 0, 0) to a point near k = (0, 0.67, 0). At their nearest, the two edges' k-points lie 0.24 Å⁻¹ apart. The least direct gap lies at a point near k = (1, 0.2, 0). Here k is in the reciprocal axes of the conventional cell.", "In our tests on crystals of molecules, so narrow a gap in r²SCAN+rVV10 was typically 25 to 40% narrower than HSE06's, which may itself be too narrow."]}, "run_times": {"relaxation_and_ground_state": ["The learned potential PET-MAD, first guess at the structure, which DFT may not use (24 atoms): 24 s on 4 vCPUs (AMD EPYC).", "r²SCAN+rVV10 single point, 2 runs (24 atoms, spin-polarised): 9 s (24 k-points) and 10 s (18 k-points) on 16 vCPUs (AMD EPYC).", "r²SCAN+rVV10 relaxation, 4 runs (24 atoms): from 10 s (16 k-points, 5 steps) to 24 s (18 k-points, 10 steps) on 16 vCPUs (AMD EPYC), summing to 64 s.", "r²SCAN+rVV10 single point with band energies, 2 runs (24 atoms, 18 k-points): 10 s (bands at 16 k-points) and 16 s (bands at 52 k-points) on 16 vCPUs (AMD EPYC).", "Together these used 31 vCPU-minutes."]}}